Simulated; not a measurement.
{"step": "cyclo[C(CH3)(SiI2)CHCHCHCH]* → cyclo[C(CH3)(SiI)CHCHCHCH]* + I*", "face": "HfSi(210)", "about": "Part of a network of reactions for the thermal atomic layer deposition of HfSi on itself. The slab was cut from the crystal at rev-vdW-DF2's lattice (a = 6.878, b = 3.778, c = 5.234 Å), and is 6.0 Å thick, with its lowest 42% of atoms held and Si outermost. In rev-vdW-DF2 it had the lowest surface energy of 39 endings of 9 low-index faces that aren't polar, each in its smallest cell, at chemical potentials midway between those of the film's equilibria with its two neighbouring solids. In rev-vdW-DF2's tests of this slab with Cl, CO and an adatom, a finer k-mesh than the energies' moved an energy of adsorption by up to 0.004 eV (0.2%), a wider cell (where the site was the same) by 0.009 eV (0.5%), and more held layers by 0.07 eV (4.1%), where the percentages are of those energies' mean size.", "method": "Plane-wave PAW DFT in our DFT code. rev-vdW-DF2 made the structures and vibrations, from starts that learned potentials proposed, and r²SCAN+rVV10, optB88-vdW and RPBE are single points on those structures. optB88-vdW is close kin to rev-vdW-DF2, so their agreement shows little, and RPBE has no dispersion, so it binds large fragments too weakly. A star marks what is adsorbed. Each fragment is alone in its cell on a clean face, where a film that grows is crowded and rough. Energies are electronic, with no zero-point energy unless they say so. The slab is Hf24Si24, with its lowest 20 atoms held, in a cell of 1.07 nm² by 25 Å, with a dipole correction. Its k-mesh is 2×2 shifted for structures and 3×3 for energies, which are extrapolated from a Gaussian smearing of 0.2 eV. Each energy had a search for lower electronic states. rev-vdW-DF2's also tested for a magnet, and the other methods have spin only where it found one. Wavenumbers are with the slab held still, so by the reduced mass the stretch of a bond to one of its atoms is too low, by up to about half where that atom is much the lighter. Reactants and products are each at their lowest found, and apart, from runs that aren't among those timed here. Atoms count as bonded within 1.22 times the sum of their covalent radii plus 0.1 Å, and hollows of different stacking aren't told apart.", "search": "The learned potential PET-MAD began 18 scans and 40 guesses with the bonds half made, and refined the lowest, which it also tried at 24 other places. Another learned potential climbed from 32 copies of the lowest tops. DFT tried 3 of the lowest paths, and a lower one may exist. Moves between sites and conformers are taken to be faster than the step. One calculator jumped between all these structures, which is the likely cause of any warning on its trajectory's energy.", "known_errors": ["Against 15 barriers of small molecules on Ru, Rh, Ir and NiAl, derived from measurements (three are those of functionals that match molecular beams, one of them RPBE), the mean absolute error was 0.41 eV (46% of the mean size) in rev-vdW-DF2, 0.50 (55%) in r²SCAN+rVV10, 0.35 (39%) in optB88-vdW and 0.16 (18%) in RPBE. On average rev-vdW-DF2 put the 7 from the gas 0.56 eV (77%) too low, the 5 splittings on the surface 0.29 eV (31%) too low and the 3 recombinations 0.28 eV (22%) too high. In rev-vdW-DF2, 29 differences between them of over 0.2 eV (0.87 on average) were 58% off, and 86% had the right sign. So rev-vdW-DF2 missed our pass mark (0.2 eV and 25%, with differences under 50% off and 85% right in sign). RPBE met it. Trends between faces are barely tested. No measured case had a halogen, a precursor or a large ligand, or was on Mo or a silicide.", "A random 162 steps were searched again on PET-MAD alone, about three times as hard and from another seed. In rev-vdW-DF2 its top was over 0.1 eV lower (about 14% of a typical barrier) in 24, and that much higher in 11. Only 10 of the lower ones were converged saddles that lead to the products, and those were at most 0.5 eV lower.", "As a test of the program alone, VASP made r²SCAN+rVV10 single points on the same structures for 1099 steps of smaller fragments without spin. Its barriers differed from our DFT code's by a mean 0.004 eV (0.6% of their mean size), and by at most 0.03."], "outcome": "The top is a saddle that was converged on DFT's forces, with a negative curvature along its mode. DFT relaxations from its two sides gave the structures before and after it. Those could stop at 0.05 eV/Å, so either may be a shelf and no true minimum.", "top_above_the_reactants_eV": {"rev-vdW-DF2": 0.1, "r²SCAN+rVV10": 0.08, "optB88-vdW": -0.02, "RPBE": -0.27, "range": "0.37 eV, 315% of their mean size (0.12 eV without RPBE)"}, "reaction_energy_eV": {"rev-vdW-DF2": -0.2, "r²SCAN+rVV10": -0.32, "optB88-vdW": -0.31, "RPBE": -0.78, "range": "0.58 eV, 144% of their mean size (0.12 eV without RPBE)", "signs": "agree"}, "rates": {"about": "By transition-state theory, at kT/h over the highest in free energy of the top and the two sides, with no tunnelling, diffusion or count of equivalent paths. Where two fragments meet, a constant is per site, and is to be multiplied by both coverages. The adsorbate's atoms vibrate harmonically on a rigid slab, with imaginary modes and those under 50 cm⁻¹ raised to that, which understates the entropy of what is loosely bound.", "°C": [200, 300, 400], "forward": {"rev-vdW-DF2_zero_point_change_to_the_top_eV": 0.03, "rev-vdW-DF2_prefactor_over_the_top_at_300_°C_per_s": "2.1e+13", "log10_rate_constant_per_s": {"rev-vdW-DF2": [11.9, 12.2, 12.4], "r²SCAN+rVV10": [12.1, 12.4, 12.5], "optB88-vdW": [13.0, 13.1, 13.1], "RPBE": [13.0, 13.1, 13.1], "range": [1.1, 0.9, 0.7], "range_without_RPBE": [1.1, 0.9, 0.7]}}, "backward": {"rev-vdW-DF2_zero_point_change_to_the_top_eV": -0.01, "rev-vdW-DF2_prefactor_over_the_top_at_300_°C_per_s": "3.2e+12", "log10_rate_constant_per_s": {"rev-vdW-DF2": [9.5, 10.0, 10.4], "r²SCAN+rVV10": [8.3, 9.1, 9.6], "optB88-vdW": [9.3, 9.9, 10.3], "RPBE": [4.3, 5.8, 6.8], "range": [5.2, 4.2, 3.6], "range_without_RPBE": [1.2, 0.9, 0.8]}}}, "in_rev-vdW-DF2": {"apart": {"cyclo[C(CH3)(SiI2)CHCHCHCH]*": "Si to 1 Hf and 1 Si; I to 1 Hf (×2); C to 1 Hf (×2); C to 2 Hf; C to 1 Si", "cyclo[C(CH3)(SiI)CHCHCHCH]*": "Si to 2 Hf and 1 Si; I to 1 Hf; C to 1 Hf (×2)", "I*": "I to 1 Hf"}, "along_the_path": {"before": {"eV_against_the_top_on_the_structures_mesh": -0.01, "parting_Si6–I8_Å": 2.83, "bonded": "Si to 1 Hf; I to 1 Hf (×2); C to 1 Hf"}, "top": {"eV_against_the_top_on_the_structures_mesh": 0.0, "parting_Si6–I8_Å": 3.12, "bonded": "Si to 1 Hf and 1 Si; I to 1 Hf (×2); C to 1 Hf"}, "after": {"eV_against_the_top_on_the_structures_mesh": -0.15, "parting_Si6–I8_Å": 4.27, "bonded": "Si to 3 Hf and 1 Si; I to 1 Hf (×2); C to 1 Hf (×2)"}}, "at_the_top": {"bonds_to_the_slab_Å": {"Si6–Hf(s)": [2.58], "Si6–Si(s)": [2.88], "I7–Hf(s)": [2.96], "I8–Hf(s)": [2.91], "C11–Hf(s)": [2.62]}, "own_bonds_Å": {"C1–C5": 1.53, "C5–Si6": 2.0, "Si6–I7": 2.77, "Si6–I8": 3.12, "C5–C9": 1.48, "C9–C11": 1.39, "C11–C13": 1.46, "C5–C15": 1.49, "C13–C15": 1.37}, "bader_charge_e": -0.9, "bader_charges_e": {"C1": 0.04, "C5": -0.51, "Si6": 0.7, "I7": -0.45, "I8": -0.52, "C9": -0.08, "C11": -0.21, "C13": -0.07, "C15": -0.06}, "work_function_eV": {"clean": 4.4, "with_it": 4.2}, "d_band_centre_of_the_bonded_atoms_when_clean_eV": 1.39, "largest_move_of_a_slab_atom_Å": 0.21, "wavenumbers_cm-1": "49i 32 39 41 56 68 84 94 101 114 129 180 196 215 246 267 329 395 565 575 691 718 750 802 848 856 894 945 992 1026 1040 1055 1145 1177 1258 1344 1356 1396 1439 1444 1479 2944 3010 3036 3076 3104 3120 3123", "structure_Å": "C1 0.00 0.00 4.55; H2 -0.96 0.50 4.73; H3 -0.14 -1.08 4.68; H4 0.72 0.35 5.31; C5 0.54 0.34 3.16; Si6 -0.69 -0.13 1.66; I7 -1.50 -2.60 2.61; I8 -3.40 1.09 2.60; C9 1.80 -0.35 2.76; H10 1.97 -1.41 2.89; C11 2.74 0.60 2.38; H12 3.81 0.40 2.24; C13 2.13 1.92 2.49; H14 2.64 2.86 2.29; C15 0.84 1.78 2.93; H16 0.13 2.58 3.13; Hf(s) -0.72 0.30 -0.89; Si(s) 0.97 -1.72 -0.07; Hf(s) -1.37 -2.97 -0.32; Hf(s) -3.72 1.65 -0.23; Hf(s) 2.56 0.54 -0.23"}}, "notes": ["In RPBE the top lies below the reactants or the products, so the barrier is only the rise to the higher of those."], "run_times": ["a search for a fragment's poses with the learned potential PET-MAD (64 atoms): 696 s on 16 vCPUs (Intel Xeon).", "a search for a step's saddles with the learned potential PET-MAD (64 atoms): 808 s on 16 vCPUs (Intel Xeon).", "rev-vdW-DF2 search for a saddle and its ends in our DFT code, with the learned potential PET-MAD choosing the steps, 2 runs (64 atoms): 473 to 2,283 s each on 16 vCPUs (Intel Xeon).", "rev-vdW-DF2 relaxation of a slab in our DFT code (48 atoms): 69 s on 16 vCPUs (Intel Xeon).", "rev-vdW-DF2 single point on a slab in our DFT code, with a search for lower electronic states, 3 runs (48 to 64 atoms): 46 to 222 s each on 16 vCPUs (AMD EPYC).", "r²SCAN+rVV10 single point on a slab in our DFT code, with a search for lower electronic states, 2 runs (48 to 64 atoms): 94 to 227 s each on 16 vCPUs (AMD EPYC, Intel Xeon).", "optB88-vdW single point on a slab in our DFT code, with a search for lower electronic states, 2 runs (48 to 64 atoms): 55 to 57 s each on 16 vCPUs (AMD EPYC, Intel Xeon).", "RPBE single point on a slab in our DFT code, with a search for lower electronic states, 2 runs (48 to 64 atoms): 31 to 33 s each on 16 vCPUs (AMD EPYC).", "searches for saddles and their ends with a learned potential, and not DFT (64 atoms): 32 s on one shared H100.", "rev-vdW-DF2 force constants of an adsorbate by finite differences in our DFT code, 3 runs (64 atoms): 380 to 1,853 s each on 16 vCPUs (AMD EPYC, Intel Xeon)."]}